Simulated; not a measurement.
{"formula": "Tl2CeSe2Cl2", "space_group": "I4/mmm", "property": "band gap", "method": {"name": "HSE06, without phonons or spin–orbit coupling, but for the values that name the coupling", "program": "dft", "known_error": "In our three tests on gaps that end in an empty f level, HSE06 without spin–orbit coupling lay 0 to 1.1 eV above the measured optical gap."}, "notes": ["The change that spin–orbit coupling makes to the gap is from HSE06 made self-consistent with it.", "In our tests on five halides of Tl or Pb, HSE06's gap with the coupling was 0.4 to 1.0 eV narrower than the measured one.", "Coordinates of k are in the reciprocal axes of the conventional cell."], "structure": {"cell": {"a": 5.563, "c": 15.539}, "sites": [["Tl", "4e", 0, 0, 0.3741], ["Ce", "2a", 0, 0, 0], ["Se", "4c", 0, 0.5, 0], ["Cl", "4e", 0, 0, 0.1713]], "relaxed_in": "r²SCAN+rVV10", "starting_structure": "a calculated one from the Alexandria database"}, "values": {"band_gap_eV": 1.25, "gap_type": "direct", "valence_top_at": "zone-boundary point k = (0.5, 0.5, 0)", "conduction_bottom_at": "zone-boundary point k = (0.5, 0.5, 0)", "least_direct_gap_eV": 1.25, "band_gap_with_spin_orbit_eV": 1.03, "least_direct_gap_with_spin_orbit_eV": 1.03}, "ground_state": {"method": "r²SCAN+rVV10", "program": "dft", "energy_above_hull_meV_per_atom": 139, "band_gap_eV": 0.65, "band_gap_with_spin_orbit_eV": 0.55, "magnetic_order": "none"}, "run_times": {"this_property": ["HSE06 single point with band energies, 2 runs (7 atoms): 39 s (3×3×3 k-mesh, bands at 1 k-point) and 81 s (75 k-points, bands at 5 k-points) on 16 vCPUs (Intel Xeon).", "HSE06+SOC single point with band energies (7 atoms, 3×3×3 k-mesh, bands at 1 k-point): 4.0 min on 16 vCPUs (Intel Xeon).", "Together these used 95 vCPU-minutes."]}}